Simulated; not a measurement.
{"formula": "CaMg5Se6", "space_group": "C2/m", "property": "Seebeck coefficient against doping and temperature", "of": {"carriers": "electrons"}, "method": {"name": "Boltzmann equation at a constant relaxation time, on r²SCAN's bands with spin–orbit coupling", "program": "The DFT code and BoltzTraP2 26.3.1", "known_error": "In our only tests with gaps over 1 eV in r²SCAN, on three oxides and TiCoSb, whose gaps reach 2.2 eV, it fell short of all 14 measured coefficients, typically by a third."}, "notes": ["BoltzTraP2 interpolated the bands from 351 k-points that symmetry leaves distinct, and misses further points near the edges by about 2 meV.", "Each mass is that of one parabolic band with as many electrons and the same conductivity or Seebeck coefficient.", "The values without an axis are for grains of all orientations side by side. In so low a symmetry the axes are the conductivity's principal ones, which are found anew at each doping and temperature.", "While one sign of carrier conducts, the coefficient depends on how the relaxation time changes with energy, and not on its length. The second set of values has scattering in proportion to the density of states, which in doped crystals missed measurements by more, nearly always falling short, and sometimes had the wrong sign.", "Doping only moves the Fermi level in the static crystal's bands, which is crude at 10²¹ per cm³. Phonon drag and polarons are left out, and whether the crystal can be so doped or so heated isn't calculated.", "The remaining notes are on the crystal's structure and ground state.", "The gap in r²SCAN is typically 20 to 30% too narrow, by our tests."], "values": {"net_doping_per_cm3": [1e+18, 1e+19, 1e+20, 1e+21], "seebeck_coefficient_microvolt_per_K": {"300 K": [-435, -244, -97, -27], "600 K": [-541, -345, -168, -54], "900 K": [-603, -406, -219, -78]}, "seebeck_coefficient_with_scattering_by_density_of_states_microvolt_per_K": {"300 K": [-374, -185, -51, -10], "600 K": [-469, -274, -106, -21], "900 K": [-529, -332, -150, -36]}, "seebeck_coefficient_by_axis_microvolt_per_K": {"best conducting": {"300 K": [-432, -240, -93, -33], "600 K": [-536, -340, -173, -63], "900 K": [-612, -415, -228, -90]}, "second": {"300 K": [-437, -246, -100, -30], "600 K": [-546, -350, -165, -54], "900 K": [-600, -403, -216, -76]}, "third": {"300 K": [-436, -245, -99, -13], "600 K": [-541, -345, -166, -36], "900 K": [-596, -399, -210, -59]}}, "conductivity_over_relaxation_time_1e18_per_ohm_m_s": {"300 K": [0.074, 0.74, 7.0, 51], "600 K": [0.07, 0.69, 6.6, 50], "900 K": [0.064, 0.64, 6.2, 49]}, "conductivity_over_relaxation_time_by_axis_1e18_per_ohm_m_s": {"best conducting": {"300 K": [0.084, 0.83, 7.5, 62], "600 K": [0.075, 0.75, 7.1, 62], "900 K": [0.07, 0.7, 6.9, 61]}, "second": {"300 K": [0.076, 0.75, 7.3, 54], "600 K": [0.073, 0.73, 7.0, 53], "900 K": [0.068, 0.68, 6.5, 50]}, "third": {"300 K": [0.064, 0.63, 6.1, 37], "600 K": [0.06, 0.6, 5.8, 36], "900 K": [0.055, 0.55, 5.2, 34]}}, "fermi_level_above_the_conduction_band_bottom_eV": {"300 K": [-0.06, 0.0, 0.11, 0.4], "600 K": [-0.19, -0.07, 0.08, 0.39], "900 K": [-0.34, -0.16, 0.04, 0.38]}, "conductivity_mass_in_electron_masses": {"300 K": [0.38, 0.38, 0.4, 0.55], "600 K": [0.41, 0.41, 0.43, 0.56], "900 K": [0.44, 0.44, 0.45, 0.58]}, "seebeck_mass_in_electron_masses": {"300 K": [0.63, 0.64, 0.75, 0.9], "600 K": [0.72, 0.73, 0.78, 0.9], "900 K": [0.78, 0.78, 0.81, 0.9]}, "highest_power_factor_over_relaxation_time_1e10_W_per_m_K2_s": {"300 K": 6.6, "600 K": 20, "900 K": 35}, "doping_at_that_power_factor_per_cm3": {"300 K": 1e+20, "600 K": 2e+20, "900 K": 3e+20}, "seebeck_coefficient_at_that_power_factor_microvolt_per_K": {"300 K": -94, "600 K": -125, "900 K": -137}, "with_a_coefficient_of_at_least_100_microvolt_per_K": {"highest_power_factor_over_relaxation_time_1e10_W_per_m_K2_s": {"300 K": 6.6}, "doping_at_that_power_factor_per_cm3": {"300 K": 9e+19}, "seebeck_coefficient_at_that_power_factor_microvolt_per_K": {"300 K": -101}}, "gap_of_these_bands_eV": 2.71}, "structure": {"cell": {"a": 6.803, "b": 11.792, "c": 6.801, "beta": 109.43}, "sites": [["Ca", "2a", 0, 0, 0], ["Mg", "2d", 0, 0.5, 0.5], ["Mg", "4g", 0, 0.3321, 0], ["Mg", "4h", 0, 0.166, 0.5], ["Se", "4i", 0.259, 0, 0.7401], ["Se", "8j", 0.2409, 0.327, 0.7446]], "relaxed_in": "r²SCAN", "starting_structure": "a calculated one from the Alexandria database"}, "ground_state": {"method": "r²SCAN", "program": "dft", "energy_above_hull_meV_per_atom": 26, "magnetic_order": "none"}, "notes_on_the_results": {"notes": ["The bands have a gap of 2.71 eV, against a gap of 2.83 eV without spin–orbit coupling.", "Within 0.3 eV of their bottom, the conduction bands have minima at the zone-boundary point k = (0.5, 0.5, −0.5) (2 valleys) and at the zone-boundary point k = (0, 1, 0) (one valley, 0.09 eV higher). Here k is in the reciprocal axes of the conventional cell. Valleys with a barrier of under 15 meV between them count as one.", "The highest power factor is sought among the dopings of 10¹⁷ to 10²¹ per cm³ that give the coefficient the carriers' own sign, and leave the Fermi level within 0.5 eV of the gap. At 300 K its coefficient is under 100 μV/K in size, so the carriers' own conduction of heat would leave a poor thermoelectric."]}, "run_times": {"this_property": ["r²SCAN+SOC single point with band energies, 3 runs (12 atoms, 36 k-points): from 26 s (bands at 55 k-points) to 2.0 min (bands at 242 k-points) on 16 vCPUs (Intel Xeon), summing to 3.4 min.", "BoltzTraP2, band interpolation and Boltzmann transport (12 atoms, 9 bands, 351 irreducible k-points): 6 s on 4 vCPUs (Intel Xeon).", "BoltzTraP2, band interpolation and search for valleys (12 atoms, 9 bands, 351 irreducible k-points): 3 s on 4 vCPUs (Intel Xeon).", "Together these used 55 vCPU-minutes."]}}